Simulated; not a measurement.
{"formula": "Y3Mn2Ge7", "space_group": "Cmmm", "property": "electric field gradients and quadrupole couplings", "method": {"name": "r²SCAN", "program": "dft", "known_error": "In our tests on 74 crystals, none a known magnet or with a U, 83 quadrupole couplings lay typically 10% from the measured ones, but small ones can be far off, and in four salts with nearly degenerate d orbitals Fe's Mössbauer splittings were mostly 1.6 to 3 times too large."}, "notes": ["The gradients are for atoms at rest. Vzz is the tensor's principal value of largest size. A coupling is the size of eQVzz/h, for the isotope's tabulated quadrupole moment Q (Stone, IAEA, INDC(NDS)-0833, 2021). A site's number counts its element's sites in the structure's order.", "The gradients are those of the magnetic state, whose order, uneven filling of the orbitals or slight distortion can give a site a gradient or an asymmetry that the structure's symmetry forbids. Where it makes a site's atoms differ, the largest is given. An NQR line leaves out the hyperfine field of that order, which would split it.", "The remaining notes are on the crystal's structure and ground state.", "A non-collinear magnetic order, of which none was calculated, may be lower.", "r²SCAN can give a metal moments that are too large, or that the real one lacks, and can choose the wrong order."], "caution": "The crystal's structure or ground state is in some doubt; see the notes after the results.", "values": {"sites": {"Y1": {"Vzz_1e21_V_per_m2": -3.51, "asymmetry": 0.08}, "Y2": {"Vzz_1e21_V_per_m2": 0.66, "asymmetry": 0.49}, "Mn": {"Vzz_1e21_V_per_m2": -1.44, "asymmetry": 0.25, "Vzz_axis": "at 15° to its shortest bond (to Ge)", "isotope": "55Mn", "quadrupole_coupling_size_MHz": 11.5, "highest_NQR_line_MHz": 3.4}, "Ge1": {"Vzz_1e21_V_per_m2": 13.0, "asymmetry": 0.4, "isotope": "73Ge", "quadrupole_coupling_size_MHz": 61.5, "highest_NQR_line_MHz": 10.1}, "Ge2": {"Vzz_1e21_V_per_m2": 10.0, "asymmetry": 0.2, "isotope": "73Ge", "quadrupole_coupling_size_MHz": 47.4, "highest_NQR_line_MHz": 7.87}, "Ge3": {"Vzz_1e21_V_per_m2": 17.8, "asymmetry": 0.56, "isotope": "73Ge", "quadrupole_coupling_size_MHz": 84.6, "highest_NQR_line_MHz": 13.7}, "Ge4": {"Vzz_1e21_V_per_m2": 17.9, "asymmetry": 0.54, "isotope": "73Ge", "quadrupole_coupling_size_MHz": 85.0, "highest_NQR_line_MHz": 13.8}}}, "structure": {"cell": {"a": 4.267, "b": 25.332, "c": 4.28}, "sites": [["Y", "2a", 0, 0, 0], ["Y", "4j", 0, 0.3154, 0.5], ["Mn", "4i", 0, 0.1268, 0], ["Ge", "2c", 0.5, 0, 0.5], ["Ge", "4i", 0, 0.2208, 0], ["Ge", "4i", 0, 0.4119, 0], ["Ge", "4j", 0, 0.0874, 0.5]], "relaxed_in": "r²SCAN", "starting_structure": "a calculated one from the Alexandria database"}, "ground_state": {"method": "r²SCAN", "program": "dft", "energy_above_hull_meV_per_atom": 111, "magnetic_order": "antiferromagnetic"}, "notes_on_the_results": {"notes": ["By Löwdin's projections, Mn's d orbitals hold 5.91 electrons, and dxy + dx²−y² − (dxz + dyz)/2 − dz² is −0.08, with z along the axis of Vzz. These counts move charge from anions to cations, so they compare only between sites with like neighbours, and to about 0.03 electron. A positive imbalance makes Vzz more positive, but uneven p orbitals, which aren't counted, often outweigh it.", "At Y1, Y2, Ge1, Ge2, Ge3 and Ge4, a coarser mesh of k-points may change the gradient by up to a quarter, or by 0.04 × 10²¹ V/m² where it is small.", "The remaining notes are on the crystal's structure and ground state.", "In its magnetic order, a distortion strains the crystal by up to 0.5% and shifts atoms by up to 0.03 Å, which is averaged out in the structure that is given."]}, "run_times": {"this_property": ["r²SCAN single point with electric field gradients, 2 runs (24 atoms, spin-polarised): 44 s (192 k-points) and 1.8 min (440 k-points) on 16 vCPUs (AMD EPYC).", "r²SCAN single point (24 atoms, 192 k-points, spin-polarised): 71 s on 16 vCPUs (AMD EPYC).", "Together these used 59 vCPU-minutes."]}}